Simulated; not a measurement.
{"formula": "CaCuAg", "space_group": "P2_1/c", "property": "optical response and colour of a metal", "method": {"name": "r²SCAN", "program": "dft", "known_error": "In our tests on 21 metals, its reflectance near 633 nm missed the measured one by 4 percentage points in the median, but by 19 to 28 in copper, TiN and AuAl₂, and in an earlier test by 38 in VN."}, "notes": ["The spectrum is that of independent particles, without local fields or spin–orbit coupling. The free electrons' damping isn't calculated, but taken as 0.1 eV. The transitions between bands are smeared by 0.1 eV, and their lifetimes, which would smooth peaks and dips, are left out.", "A reflectance is a flat surface's at normal incidence, and the colour is that of its mirror reflection in daylight. They and ε are means over polarisations. The film is free-standing and has that mean ε, and the sunlight is AM1.5G. The sphere is far smaller than the wavelength, and a value for a range is a mean over photon energy.", "r²SCAN puts the filled d bands of Cu and Ag too high, so any transitions from them begin too low, in a true metal by some tenths of an eV.", "The lowest plasmon is taken as the first energy at which ε₁ rises through zero with an ε₂ under 2, or under 5 if that zero is sharp. The strongest peak of energy loss can lie far higher. Over 8 eV ε₁ often grazes zero, so the plasmon can be many eV wide, and another zero could have counted. Its energy hasn't been tested against measurement."], "structure": {"cell": {"a": 6.065, "b": 5.554, "c": 7.901, "beta": 112.29}, "sites": [["Ca", "4e", 0.194, 0.1163, 0.3757], ["Cu", "4e", 0.1803, 0.6126, 0.5256], ["Ag", "4e", 0.4044, 0.5992, 0.2967]], "relaxed_in": "r²SCAN", "starting_structure": "a calculated one from the Alexandria database"}, "values": {"unscreened_plasma_energy_of_free_electrons_eV": 4.45, "least_unscreened_plasma_energy_over_polarisations_eV": 3.97, "polarisation_of_plasmon_and_onset": "in the direction in which the crystal conducts best", "lowest_plasmon_eV": 8.52, "interband_onset_eV": null, "reflectance_percent": {"450 nm": 56, "550 nm": 67, "633 nm": 69, "650 nm": 70}, "permittivity_at_633_nm": {"ε1": -11, "ε2": 11}, "interband_ε2": {"0.5 eV": 74, "0.75 eV": 51, "1 eV": 34, "1.25 eV": 23, "1.5 eV": 17, "2 eV": 10, "3 eV": 5.6, "5 eV": 3.3}, "plasmonic_quality_−ε1/ε2_at_633_nm": 1.0, "colour_CIELAB": {"L*": 85, "a*": 0, "b*": 9, "C*": 9}, "sunlight_absorbed_by_an_opaque_piece_percent": 30, "daylight_through_a_10_nm_film_percent": 41, "width_of_hyperbolic_range_eV": 0.0, "absorption_of_a_small_sphere_in_water_um2_per_um3": {"400 to 700 nm": 32, "700 to 1350 nm": 4.5}, "mean_interband_ε2_from_800_to_2500_nm": 37}, "ground_state": {"method": "r²SCAN", "program": "dft", "energy_above_hull_meV_per_atom": 49, "magnetic_order": "none"}, "notes_on_the_results": {"notes": ["The free electrons' plasma energy is 4.45 eV (4.8 perpendicular to the bc plane, 4.5 along c and 4.0 along b). The plasmon is given for light polarised in the direction in which the crystal conducts best. That polarisation's ε₁ first rises through zero at 5.29 eV, but with an ε₂ of 2.8 that is too damped to count as a plasmon. With such a loss a zero counts only if its width is under a fifth of its energy, and this one's width is more than that energy. The lowest zero that is sharp, or has little loss, is the plasmon at 8.52 eV.", "For light polarised in the direction in which the crystal conducts best, the ε₂ of the transitions between bands is already over 1 at 0.3 eV, the lowest energy that is looked at, so no onset is given. A clear window, in which it stays under 1 just above the plasmon, is looked for only where the plasmon lies under 5 eV.", "At 633 nm, by axis, ε is −15 + 9.0i nearly perpendicular to the bc plane, −9.2 + 13i along b and −8.9 + 9.9i at 3° from c. Depending on the polarisation, the reflectance runs from 64 to 78%, a contrast of 14 points.", "The absorption of a small sphere of it in water has no strong, clear peak between 0.5 and 5 eV, but rises to 89 μm² per μm³ by 5 eV. The sphere's plasmon needs ε₁ near −3.5 and a small ε₂.", "From 5.30 eV to 6.28 eV, ε₁ is negative for one polarisation and positive for another. But to count as hyperbolic it has to be larger in size than ε₂ in both, and no such range is 0.05 eV wide. Within that stretch it comes nearest at 5.88 eV, where ε is −0.78 + 3.3i along b and 0.18 + 3.0i at 12° from a."]}, "run_times": {"this_property": ["r²SCAN single point with independent-particle optics (12 atoms, 252 k-points, 189 bands, k·p interpolation between the k-points): 71 s on 16 vCPUs (AMD EPYC)."]}}